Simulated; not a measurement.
{"formula": "Na2HoTmS4", "space_group": "P2/m", "property": "band gap", "method": {"name": "HSE06, without phonons or spin–orbit coupling", "program": "our DFT code", "known_error": "In our tests on six semiconductors with 4f electrons in the core, HSE06's gap was narrower than the measured one, mostly an edge of absorption, by 0.35 eV on average and by up to 0.6."}, "notes": ["Real 4f levels can lie within the gap, and absorb light below it.", "Coordinates of k are in the reciprocal axes of the conventional cell.", "The remaining notes are on the crystal's structure and ground state.", "Ho and Tm are calculated as trivalent, with their 4f electrons held in the core, so those moments and levels are left out. Their PAW files are pslibrary's, regenerated with an added f projector that was set by agreement with VASP.", "Tm's empty 4f level may really lie below the conduction band, and narrow the gap."], "structure": {"cell": {"a": 6.809, "b": 3.931, "c": 6.986, "beta": 108.96}, "sites": [["Na", "1a", 0, 0, 0], ["Na", "1e", 0.5, 0.5, 0], ["Ho", "1f", 0, 0.5, 0.5], ["Tm", "1g", 0.5, 0, 0.5], ["S", "2m", 0.2443, 0, 0.7268], ["S", "2n", 0.2601, 0.5, 0.2742]], "relaxed_in": "r²SCAN", "starting_structure": "a calculated one from the Alexandria database"}, "values": {"band_gap_eV": 3.24, "gap_type": "direct", "valence_top_at": "Γ", "conduction_bottom_at": "Γ", "least_direct_gap_eV": 3.24}, "ground_state": {"method": "r²SCAN", "program": "our DFT code", "energy_above_hull_meV_per_atom": 0, "band_gap_eV": 2.71, "magnetic_order_without_4f_moments": "none"}, "notes_on_the_results": {"notes": ["The conduction bands are as low at the zone-boundary point k = (0.5, 0.5, −0.5), to within 0.01 eV."]}, "run_times": {"this_property": ["Our DFT code, HSE06 single point with band energies (8 atoms, 54 k-points, bands at 4 k-points): 81 s on 16 vCPUs (Intel Xeon)."]}}